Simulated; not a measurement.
{"property": "how strain changes a hop's barrier", "host": "bcc Mo", "formula": "Mo", "defect": "a vacancy of Mo", "symbol": "v_Mo", "method": "Plane-wave PAW DFT, in a supercell of 128 sites with 4×4×4 k-points, Methfessel–Paxton smearing of 0.2 eV and the defect's own symmetry, at 0 K and without vibrations, dispersion or spin–orbit coupling. The hop is a nearest neighbour's into the vacancy, and no other path was searched. PBEsol relaxed the atoms to 0.005 eV/Å without strain, and to 0.01 at each strain of the series. The saddle, to twice those forces, came from a minimum-mode search on 2×2×2 k-points that tested its curvature and order once but not its ends, and was mostly followed by relaxations across that mode and our own Newton steps along it. r²SCAN and RPBE each moved the atoms again, without strain. Each method has its own lattice and elastic constants, and its cutoff's middle is 390 eV in PBEsol, 450 eV in r²SCAN and 390 eV in RPBE. Each relaxed cell was searched for lower electronic states of that symmetry. A strained one starts from the unstrained structure and magnetic order, so another form may come lower under strain. Dipoles come from the stress less the perfect supercell's, averaged over the defect's own symmetry.", "known_error": "This kind missed its check against measurements. The main methods missed five measured migration volumes, all small and four of them in metals, by 93% of their mean size on average, and one in its sign. PBEsol came within 15% on average of ten activation volumes of diffusion in Cu, Ag, Au and Al, but those are mostly the vacancy's formation. Five interstitials' anisotropies at rest in bcc metals came within 4% on average, though four were measured only as one range. No compound or saddle's anisotropy was checked. The k-mesh suits the barrier and the migration volume, in which its error mostly cancels, but is coarse for each state's own relaxation volume and dipole. ", "definitions": "Strain and stress are positive in tension. The conventional cell's a lies along x and its b in the plane of x and y, and tensors are listed as xx, yy, zz, yz, xz and xy. The elastic dipole is minus the formation energy's slope in the strain, with the atoms' chemical potentials fixed. The relaxation volume is that energy's slope in the pressure, where 1 Å³ is 6.24 meV/GPa. It's the crystal's change of volume at a fixed number of sites. An atom's listed neighbours are only its nearest, and may leave out bonds that are over about a tenth longer. So these volumes and the series leave out the new site that a vacancy's atom may take elsewhere, which its formation volume and enthalpy would include. The barrier is the saddle's energy over the lowest form's, which needn't lie beside it, and leaves out the defect's formation. The migration dipole is the saddle's less the mean over the lowest form's orientations, and a positive migration volume means that pressure raises the barrier. Under biaxial strain the crystal is a film on the named plane with a free face, and under uniaxial stress a bar along the named direction with free sides, both by linear elasticity. Slopes are for the printed orientation under each equivalent plane or direction. The series takes at each sign the one that lowers the energy most, as if the defect could turn, and does so for the form and the saddle separately, so it gives the easiest copy of this hop, which needn't be enough for long-range travel. The barrier's slopes hold only while a strain splits the lowest form's orientations by less than kT.", "notes": [], "host_crystal": {"space_group": "Im-3m", "a_b_c_Å": {"PBEsol": [3.13, 3.13, 3.13], "r²SCAN": [3.151, 3.151, 3.151], "RPBE": [3.175, 3.175, 3.175]}, "volume_per_atom_Å3": {"PBEsol": 15.33, "r²SCAN": 15.64, "RPBE": 16.0}, "bulk_modulus_GPa": {"PBEsol": 280, "r²SCAN": 272, "RPBE": 249}, "elastic_constants_in_PBEsol_GPa": {"C11": 498, "C12": 171, "C44": 106}}, "lowest_form": {"structure_in_PBEsol": {"point_group_within_0.04_Å": "m-3m", "in_words": "A site of Mo, which in the perfect crystal has 8 neighbours at a mean 2.71 Å, is empty, with 8 Mo at 2.69 Å from its middle.", "nearest_atoms_Å": ["Mo 1.55 1.55 -1.55", "Mo -1.55 -1.55 1.55", "Mo -1.55 -1.55 -1.55", "Mo -1.55 1.55 -1.55", "Mo 1.55 1.55 1.55", "Mo 1.55 -1.55 -1.55", "Mo 1.55 -1.55 1.55", "Mo -1.55 1.55 1.55"]}, "elastic_dipole_eV": {"PBEsol": [-10.1, -10.1, -10.1, 0.0, 0.0, 0.0], "r²SCAN": [-9.4, -9.4, -9.4, 0.0, 0.0, 0.0], "RPBE": [-8.7, -8.7, -8.7, 0.0, 0.0, 0.0]}, "relaxation_volume_Å3": {"PBEsol": -5.8, "r²SCAN": -5.5, "RPBE": -5.6}}, "saddle": {"structure_in_PBEsol": {"point_group_within_0.04_Å": "3m", "in_words": "A site of Mo, which in the perfect crystal has 8 neighbours at a mean 2.71 Å, is empty, with 1 Mo at 1.64 Å and 7 Mo at 2.65 to 2.74 Å from its middle. The host's other largest moves are Mo by 1.08 Å.", "nearest_atoms_Å": ["Mo 0.95 0.95 -0.95", "Mo -1.52 -1.52 -1.54", "Mo 1.54 -1.52 1.52", "Mo -1.52 1.54 1.52", "Mo -1.56 -1.56 1.56", "Mo -1.58 1.58 -1.58", "Mo 1.58 1.58 1.58", "Mo 1.58 -1.58 -1.58"]}, "elastic_dipole_eV": {"PBEsol": [-10.2, -10.2, -10.2, 2.3, 2.3, -2.3], "r²SCAN": [-9.1, -9.1, -9.1, 2.2, 2.2, -2.2], "RPBE": [-8.4, -8.4, -8.4, 2.1, 2.1, -2.1]}, "relaxation_volume_Å3": {"PBEsol": -5.8, "r²SCAN": -5.4, "RPBE": -5.4}}, "hop": {"largest_moves_between_its_ends": "Mo by (-1.6, -1.6, 1.6) Å", "barrier_eV": {"PBEsol": 1.29, "r²SCAN": 1.41, "RPBE": 1.24}, "migration_dipole_eV": {"PBEsol": [-0.1, -0.1, -0.1, 2.3, 2.3, -2.3], "r²SCAN": [0.3, 0.3, 0.3, 2.2, 2.2, -2.2], "RPBE": [0.3, 0.3, 0.3, 2.1, 2.1, -2.1]}, "migration_volume_Å3": {"PBEsol": -0.1, "r²SCAN": 0.2, "RPBE": 0.2}, "slopes_of_the_barrier": {"meV_per_%_of_biaxial_strain": {"(1 1 0), (1 0 -1), (0 1 -1)": {"PBEsol": -43, "r²SCAN": -45, "RPBE": -43}, "(1 -1 0), (1 0 1), (0 1 1)": {"PBEsol": 46, "r²SCAN": 39, "RPBE": 36}}, "meV_per_%_of_strain_under_uniaxial_stress": {"[1 0 0], [0 1 0], [0 0 1]": {"PBEsol": 1, "r²SCAN": -1, "RPBE": -2}}}, "classical_rates_with_an_assumed_prefactor_of_1e13_per_s": {"at_400_°C": {"log10_of_hops_per_s": {"PBEsol": 3.4, "r²SCAN": 2.5, "RPBE": 3.7}, "factor_at_1_GPa_of_pressure": {"PBEsol": 1.0, "r²SCAN": 0.98, "RPBE": 0.98}, "range_of_the_methods_in_decades": 1.3}}}, "agreement_of_the_methods": "Each of the defect's volumes and slopes has 3 methods. Of the 4 that aren't close to zero, they agree on every sign, and their range is a median 7% of the largest size.", "series_in_PBEsol": {"hydrostatic_pressure": {"volume_change_%": [-1.5, 0.0, 1.5], "pressure_GPa": [4.34, 0.0, -4.06], "lowest_form": {"mean_distance_from_an_empty_site_of_Mo_to_its_neighbours_Å": [2.671, 2.688, 2.707]}, "saddle": {"mean_distance_from_an_empty_site_of_Mo_to_its_neighbours_Å": [2.545, 2.56, 2.576]}, "barrier_eV": [1.285, 1.288, 1.289]}, "biaxial_strain_on_(1 1 0)_unless_another_is_named": {"strain_%": [-2.0, -1.0, 0.0, 1.0, 2.0], "stress_GPa": [-10.17, -4.84, 0.0, 4.36, 8.28], "volume_change_per_unit_strain": 1.09, "lowest_form": {"mean_distance_from_an_empty_site_of_Mo_to_its_neighbours_Å": [2.661, 2.675, 2.688, 2.701, 2.715]}, "saddle": {"plane": ["(1 -1 0)", "(1 -1 0)", null, "(1 1 0)", "(1 1 0)"], "mean_distance_from_an_empty_site_of_Mo_to_its_neighbours_Å": [2.532, 2.546, 2.56, 2.568, 2.576]}, "barrier_eV": [1.167, 1.235, 1.288, 1.238, 1.174]}, "uniaxial_stress_along_[1 0 0]_unless_another_is_named": {"strain_%": [-1.0, 0.0, 1.0], "stress_GPa": [-4.2, 0.0, 4.0], "volume_change_per_unit_strain": 0.49, "lowest_form": {"mean_distance_from_an_empty_site_of_Mo_to_its_neighbours_Å": [2.683, 2.688, 2.694]}, "saddle": {"mean_distance_from_an_empty_site_of_Mo_to_its_neighbours_Å": [2.555, 2.56, 2.566]}, "barrier_eV": [1.28, 1.288, 1.282]}}, "run_times": ["PBEsol relaxation and search for lower states of the perfect supercell, in the DFT code (128 atoms): 115 s on 32 vCPUs (AMD EPYC).", "PBEsol relaxation and search for lower states, in the DFT code (127 atoms): 607 s on 32 vCPUs (AMD EPYC).", "PBEsol relaxations and searches for lower states under strain of the perfect supercell, in the DFT code, 4 runs (128 atoms): 146 to 1,206 s each on 32 vCPUs (AMD EPYC).", "PBEsol relaxations and searches for lower states under strain, in the DFT code, 3 runs (127 atoms): 755 to 1,428 s each on 32 vCPUs (AMD EPYC).", "PBEsol saddle search, in the DFT code (127 atoms): 670 s on 32 vCPUs (AMD EPYC).", "PBEsol saddle search and search for lower states, in the DFT code (127 atoms): 768 s on 32 vCPUs (AMD EPYC).", "PBEsol saddle searches and searches for lower states under strain, in the DFT code, 3 runs (127 atoms): 931 to 3,583 s each on 32 vCPUs (AMD EPYC).", "r²SCAN relaxation and search for lower states of the perfect supercell, in the DFT code (128 atoms): 70 s on 32 vCPUs (AMD EPYC).", "r²SCAN relaxation and search for lower states, in the DFT code (127 atoms): 358 s on 32 vCPUs (AMD EPYC).", "r²SCAN saddle search and search for lower states, in the DFT code (127 atoms): 627 s on 32 vCPUs (AMD EPYC).", "RPBE relaxation and search for lower states of the perfect supercell, in the DFT code (128 atoms): 49 s on 32 vCPUs (AMD EPYC).", "RPBE relaxation and search for lower states, in the DFT code (127 atoms): 180 s on 32 vCPUs (AMD EPYC).", "RPBE saddle search and search for lower states, in the DFT code (127 atoms): 355 s on 32 vCPUs (AMD EPYC)."]}